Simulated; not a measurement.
{"title": "A matched pair for the selective deposition of HfO₂: Hf(NMe₂)₄, with thiophene as the inhibitor, on W(110) and on HfO₂", "precursor": "Hf(NMe₂)₄ [tetrakis(dimethylamido)hafnium]", "inhibitor": "thiophene", "series": ["Selective deposition: Hf(NMe₂)₄ [tetrakis(dimethylamido)hafnium], after each inhibitor, on two surfaces. The first is bare W(110), and the second is amorphous HfO₂ with 6.7 OH per nm²"], "method": "Plane-wave PAW DFT, on periodic slabs. Learned potentials quenched any glass and proposed the poses and paths, and r²SCAN+rVV10 refined the lowest, so it gives the structures, bond lengths and charges. The other functionals' energies are single points on those structures, with hybrids only where the slab has a gap. A lower pose or path may exist, and only a few sorts of first reaction were searched. On a layer those were up to three sorts at what is left of the surface, and one attack on the inhibitor.", "known_errors": "Such calculations failed our test of whether they predict a measured selectivity. A kinetic rule, which we fixed beforehand, turned their energies into a call of growth on one surface, on the other, or with no selectivity. It was right for 22 of 50 published cases (44%), where always saying “no selectivity” is right for 25. Of the 25 selective cases it got 6 and had 3 backwards, and it called 9 of the other 25 selective. Where all the functionals agreed it was right for 19 of 38. On 24 further cases it got 11, as does that same guess. This tests the slabs, the energies and that rule together, and says nothing of any one energy's accuracy. The simpler comparisons of rates that are given here weren't tested themselves, and neither they nor the methods' agreement should be read as a forecast of whether or where a film grows. Each surface is one small, ideal patch, which is taken to stay as it is. A rate is that of the most reactive site that was found, however scarce, so a face with few such sites can seem as reactive as one with many. Steps, grain boundaries, dirt, later reactions, the precursor's decomposition in the gas and the growth of nuclei are left out, so a ratio of first steps' rates isn't a film's selectivity. This method's transition states missed our check against measurements: r²SCAN+rVV10 put 18 of 19, mostly of small molecules on silicon and metals, lower against the gas than experiments do, and was off by 0.38 eV on average (76% of their mean size, or 3.7 decades in a rate at 250 °C), and rev-vdW-DF2 by 0.30 eV (59%). A second check judged r²SCAN+rVV10's mean errors by pass marks that we fixed beforehand. Its measurements are mostly of small molecules, and its desorptions mostly of weakly bound ones, near 200 K. The 55 free-energy barriers to desorption from metals were 22% off, mostly too high, which passes, but is no better than guessing one value for all (rev-vdW-DF2 was 30% off, mostly too low, and misses). Without Au and Ag r²SCAN+rVV10's error is 32%, which would miss. The 31 on bare oxides and graphite were 18% off, which passes (rev-vdW-DF2 was 29% off, and misses). The 20 prefactors of desorption were 1.5 decades off, mostly too high, which only just passes, but is no better than guessing one value for all. The 16 free-energy barriers to a first reaction on metals were 26% off, mostly too low, which misses (rev-vdW-DF2 was 26% off, mostly too low, and misses). The 14 free-energy barriers to a layer's decomposition on metals were 51% off, mostly too high, which misses, and is no better than guessing one value for all (rev-vdW-DF2 was 50% off, and misses). The worst was four times too high, in a perfect layer that left its fragments no free site, and 3 more layers gave no value. The 10 chances that a precursor reacts at a collision were 4.2 decades off, too high in 8, which misses, and is no better than guessing one value for all (rev-vdW-DF2 was 4.0 decades off, too high in 8, and misses). About half of those references are our estimates from the dose that saturates a face, whereas the calculation is for its best site. The 12 chances that H₂ or CH₄ reacts at a collision with a metal were 1.6 decades off, too high in 12, which passes (rev-vdW-DF2 was 1.0 decades off, too high in 10, and passes). The 43 full layers' densities were 27% off, which misses. On metals the outcome was right for 42 of 43 molecules that react on heating, and 18 of 27 that leave whole, which misses. Another 5 of its slowest cases hadn't ended. No rate was checked for a precursor of Mo, Ru or Hf, on a native oxide, or for any precursor on a layer.", "definitions": "Energies are electronic ones, in eV, with no zero-point term. A binding energy, a top and a reaction energy count from the surface and the molecule apart, and are negative where they lie lower. A reaction's top is its highest saddle, or what stands in for one, and its products may lie higher still. Its barrier is that top above the whole molecule's bound state, as it's given. No barrier was searched between that state and the gas or a path's start, so the desorption barrier is taken as the binding's size. A reaction's values are those of the site where its path was followed, and its product may lie lower at another. A table of the fastest reaction's rates takes each method's own fastest at each temperature. But on a layer each reaction's way in from the gas was followed too, and gives the top where it's the harder step. A star marks what is bound to the surface, and ·H a molecule or ligand that has taken up a hydrogen.", "rates": {"about": "Rates are by transition-state theory, from each named method's energies on r²SCAN+rVV10's structures, with a value for each temperature. The spread is the range of the methods' logarithms. rev-vdW-DF2 and optB88-vdW are close kin, so their agreement shows little. Gases are ideal, with their translation, rigid rotation, symmetry number and spin. Calculated vibrations are r²SCAN+rVV10's harmonic ones, of the whole molecule and of the surface's light atoms that it engages. A small imaginary one counts as real, and any under 50 cm⁻¹ is raised to that. Estimated vibrations come from a rule of ours, which turns a gas's rigid motions into soft vibrations and is fitted to calculated ones, so their prefactors are only typical ones. On 919 calculated states, most of them outside that fit, it misses the free energy's thermal part by 12% on average (about 13-fold in a rate at 280 °C), and by far more with bulky ligands, so it's shifted to match a like calculated state where there is one. For a bulky precursor that is bonded or reacting on an insulator's layer, that shift instead comes from fits of ours to how tightly its structure is held, made on about 4,000 calculated states. With each face left out in turn, they miss those states' thermal part by 5% on average (about threefold in a rate at 250 °C). They're less sure in the most crowded states, and at a top that is no saddle. On a conductor's layer the same fits are used, and are less sure, since they were made on insulators. They're corrected there by half of their mean miss on the clean face, for that precursor or else for others. Every site is taken to cover 0.2 nm², to match the calculated one, to ignore its neighbours and to trap each molecule that strikes it while it's empty. Desorption follows from that by detailed balance. “At once” marks a constant over kT/h, about 10¹³ s⁻¹, where this theory fails and no spread is given. A reaction's rate is how fast an unreacted site is converted for good, if that were its only reaction. A product can fall back until its by-product leaves, or until a further step uses it up, which is assumed to take a second. Only the time that a site spends unreacted is counted, so a rate can exceed that step's. An H atom that splits off an arriving molecule on a metal is assumed not to return. The rate includes the wait for a molecule, so it can't exceed the collisions, and methods that all reach that limit may still differ on the barrier. Tunnelling, other conformers and a weakly bound molecule's free gliding are left out, so the spread isn't the whole error. These are single steps on an ideal face, and not rates of growth.", "celsius": [150, 250, 350], "pressures_Pa": {"precursor": 10, "inhibitor": 100}}, "surfaces": {"W(110)": {"is": "bare W(110)", "work_function_eV": {"r²SCAN+rVV10": 4.99}}, "HfO₂": {"is": "amorphous HfO₂ with 6.7 OH per nm²", "note": "This is one patch of 1.2 nm² of one glass, whose sites differ from each other and from other patches'.", "slab's_band_edges_from_the_vacuum_eV": {"r²SCAN+rVV10": {"highest_filled": -5.69, "lowest_empty": -1.4}, "HSE06-D3(BJ)": {"highest_filled": -6.39, "lowest_empty": -1.07}}}}, "precursor_on_the_clean_surfaces": {"W(110)": {"cell": "1.13 nm², 64 atoms before the gas, 3×3 k-points and 510 eV", "whole_molecule": {"held_by": "3 bonds between its Hf and the face's W and 3 bonds between its N and the face's W", "shortest_distances_Å": {"its Hf to the face's W": 2.97, "its N to the face's W": 2.3}, "its_most_stretched_bond": "Hf–N, by 7%", "bader_charge_of_the_bound_molecule_e": -0.37, "binding_energy_eV": {"r²SCAN+rVV10": -4.02, "rev-vdW-DF2": -3.41, "optB88-vdW": -3.36, "spread": "0.66 eV (16%)"}, "vibrations": "calculated", "desorption": {"log10_rate_constant_per_second": {"r²SCAN+rVV10": [-23.7, -14.6, -8.5], "rev-vdW-DF2": [-16.6, -8.8, -3.6], "optB88-vdW": [-15.9, -8.3, -3.2], "spread": [7.8, 6.3, 5.3]}}}, "fastest_reaction_by_r²SCAN+rVV10_at_250_C": {"equation": "Hf(NMe₂)₄ → C₈H₂₃HfN₄* + H*, by C–H scission", "sort": "scission of one of its C–H bonds", "lengths_at_its_top_Å": {"C–H, parting": 1.48}, "bader_charge_of_the_gas's_atoms_at_its_end_e": -1.24, "barrier_eV": {"r²SCAN+rVV10": 0.4, "rev-vdW-DF2": 0.37, "optB88-vdW": 0.44, "spread": "0.07 eV (18%)"}, "vibrations": "calculated"}, "log10_rate_of_the_fastest_reaction_per_site_per_second": {"r²SCAN+rVV10": [4.1, 4.1, 4.0], "rev-vdW-DF2": [4.1, 4.1, 4.0], "optB88-vdW": [4.1, 4.1, 4.0], "spread": [0.0, 0.0, 0.0]}, "other_reactions": [{"equation": "Hf(NMe₂)₄ → Hf(NMe₂)₃* + NMe₂*", "doubts": ["Some of these results are doubtful; see the notes after them."], "notes_on_the_results": {"doubts": ["At 250 °C its product mostly falls back.", "One of its bonds parts where no saddle was located, so its saddle is that of another stage."]}}]}, "HfO₂": {"cell": "1.19 nm², 105 atoms before the gas, 1×1 k-points and 540 eV", "doubts": ["Some of these results are doubtful; see the notes after them."], "whole_molecule": {"held_by": "1 bond between its Hf and the face's O, 1 bond between its N and the face's Hf and 1 hydrogen bond between its N and the face's H", "shortest_distances_Å": {"its Hf to the face's O": 2.13, "its N to the face's Hf": 2.33, "its N to the face's H": 1.88}, "its_most_stretched_bond": "Hf–N, by 11%", "bader_charge_of_the_bound_molecule_e": 0.07, "binding_energy_eV": {"r²SCAN+rVV10": -2.19, "rev-vdW-DF2": -1.83, "optB88-vdW": -2.14, "HSE06-D3(BJ)": -2.18, "ωB97M-V": -2.24, "spread": "0.41 eV (19%)"}, "vibrations": "calculated", "desorption": {"log10_rate_constant_per_second": {"r²SCAN+rVV10": [-2.5, 2.2, 5.5], "rev-vdW-DF2": [1.7, 5.7, 8.3], "optB88-vdW": [-1.9, 2.7, 5.9], "HSE06-D3(BJ)": [-2.4, 2.3, 5.5], "ωB97M-V": [-3.2, 1.7, 5.0], "spread": [4.9, 4.0, 3.3]}}}, "fastest_reaction_by_r²SCAN+rVV10_at_250_C": {"equation": "O–H* + Hf(NMe₂)₄ → O–Hf(NMe₂)₃* + HNMe₂", "doubts": ["Some of these results are doubtful; see the notes after them."], "sort": "exchange of its NMe₂ with the face's O–H", "lengths_at_its_top_Å": {"O–H, parting": 1.1, "H–N, forming": 1.5, "Hf–O, forming": 2.56}, "barrier_eV": {"r²SCAN+rVV10": 0.13, "rev-vdW-DF2": 0.16, "optB88-vdW": 0.12, "HSE06-D3(BJ)": 0.13, "ωB97M-V": 0.11, "spread": "0.05 eV (38%)"}, "desorption_barrier_of_the_by_product_eV": {"r²SCAN+rVV10": 1.08, "rev-vdW-DF2": 0.94, "optB88-vdW": 1.08, "HSE06-D3(BJ)": 0.92, "ωB97M-V": 1.17, "spread": "0.25 eV (23%)"}, "vibrations": "calculated and estimated", "notes_on_the_results": {"doubts": ["Another proposed path, which might be lower, came to nothing in DFT."]}}, "log10_rate_of_the_fastest_reaction_per_site_per_second": {"r²SCAN+rVV10": [4.1, 4.1, 4.0], "rev-vdW-DF2": [4.1, 4.1, 3.9], "optB88-vdW": [4.1, 4.1, 4.0], "HSE06-D3(BJ)": [4.1, 4.1, 4.0], "ωB97M-V": [4.1, 4.1, 4.0], "spread": [0.0, 0.0, 0.1]}, "other_reactions": [{"equation": "Hf(NMe₂)₄ → HfC₈H₂₄N₄(H)*, with what it took from the face in brackets", "no_result": "DFT followed it, but its top, its product or its rate was unsound, so its values are left out. As calculated it wasn't clearly faster than those that are given, though it might be."}, {"equation": "Hf(NMe₂)₄ → Hf(NMe₂)₃* + NMe₂*", "no_result": "DFT followed it, but its top, its product or its rate was unsound, so its values are left out. As calculated it wasn't clearly faster than those that are given, though it might be."}], "notes_on_the_results": {"doubts": ["The face has rearranged under the bound molecule, in that 1 of its Hf–O bonds parted. The binding includes that, and no barrier to it was searched for."]}}}, "inhibitor_on_the_clean_surfaces": {"W(110)": {"cell": "1.13 nm², 64 atoms before the gas, 3×3 k-points and 510 eV", "whole_molecule": {"held_by": "6 bonds between its C and the face's W and 1 bond between its S and the face's W", "shortest_distances_Å": {"its C to the face's W": 2.17, "its S to the face's W": 2.47}, "its_most_stretched_bond": "C–C, by 8%", "bader_charge_of_the_bound_molecule_e": -1.09, "binding_energy_eV": {"r²SCAN+rVV10": -3.07, "rev-vdW-DF2": -2.73, "optB88-vdW": -2.54, "spread": "0.53 eV (17%)"}, "vibrations": "calculated", "desorption": {"log10_prefactor_per_second_at_250_C": 18.2, "log10_rate_constant_per_second": {"r²SCAN+rVV10": [-18.1, -11.1, -6.4], "rev-vdW-DF2": [-13.9, -7.8, -3.6], "optB88-vdW": [-11.7, -6.0, -2.1], "spread": [6.4, 5.1, 4.3]}}}, "fastest_reaction_by_r²SCAN+rVV10_at_250_C": {"equation": "thiophene → C₄H₄S*, with its ring open", "doubts": ["Some of these results are doubtful; see the notes after them."], "sort": "scission of its C–S bond", "lengths_at_its_top_Å": {"C–S, parting": 1.85}, "bader_charge_of_the_gas's_atoms_at_its_end_e": -1.67, "barrier_eV": {"r²SCAN+rVV10": 0.08, "rev-vdW-DF2": 0.08, "optB88-vdW": 0.07, "spread": "0.01 eV"}, "top_eV": {"r²SCAN+rVV10": -3.0, "rev-vdW-DF2": -2.65, "optB88-vdW": -2.47, "spread": "0.53 eV (18%)"}, "vibrations": "calculated", "log10_prefactor_per_second_at_250_C": 12.7, "notes_on_the_results": {"doubts": ["Its saddle is very loose, or another motion's."]}}, "log10_rate_of_the_fastest_reaction_per_site_per_second": {"r²SCAN+rVV10": [5.4, 5.4, 5.4], "rev-vdW-DF2": [5.4, 5.4, 5.4], "optB88-vdW": [5.4, 5.4, 5.4], "spread": [0.0, 0.0, 0.0]}, "other_reactions": [{"equation": "thiophene → C₄H₃S* + H*, by C–H scission", "r²SCAN+rVV10": {"top_eV": -2.24}}]}, "HfO₂": {"cell": "1.19 nm², 105 atoms before the gas, 1×1 k-points and 540 eV", "whole_molecule": {"held_by": "no bond or hydrogen bond, going by distances", "shortest_distances_Å": {"its S to the face's Hf": 3.26}, "bader_charge_of_the_bound_molecule_e": 0.01, "binding_energy_eV": {"r²SCAN+rVV10": -0.78, "rev-vdW-DF2": -0.63, "optB88-vdW": -0.83, "HSE06-D3(BJ)": -0.97, "ωB97M-V": -0.86, "spread": "0.34 eV (44%)"}, "vibrations": "calculated", "desorption": {"log10_prefactor_per_second_at_250_C": 15.9, "log10_rate_constant_per_second": {"r²SCAN+rVV10": [7.9, 9.4, 10.4], "rev-vdW-DF2": [9.6, 10.9, 11.7], "optB88-vdW": [7.3, 9.0, 10.1], "HSE06-D3(BJ)": [5.7, 7.6, 9.0], "ωB97M-V": [6.9, 8.6, 9.8], "spread": [3.9, 3.3, 2.7]}}}, "reactions": "None was found, of the sorts that are searched."}}, "inhibitor_layers": {"W(110)": {"form": "a layer of C₄H₄S from thiophene, held by S–W and C–W bonds (thiophene → C₄H₄S*)", "molecules_in_the_cell": 4, "molecules_per_nm2": 2.7, "height_Å": 3.0, "bonds_to_the_face": {"C–W": {"for_each_molecule": 6.8, "mean_Å": 2.32}, "S–W": {"for_each_molecule": 3.0, "mean_Å": 2.5}}, "share_of_the_face_hidden_from_above": 0.85, "widest_opening_from_above_Å": 2.5, "widest_opening_with_one_missing_Å": 3.8, "energy_of_adding_the_first_eV": {"r²SCAN+rVV10": -4.52, "rev-vdW-DF2": -4.1, "optB88-vdW": -3.91, "spread": "0.61 eV (13%)"}}, "HfO₂": {"no_layer": "No layer was built, since by r²SCAN+rVV10 the whole molecule leaves within a second even at 100 °C, and no reaction that was found would leave a lasting product within an hour at 1 kPa and up to 400 °C."}}, "precursor_on_a_layer_with_one_molecule_missing": {"W(110)": {"cell": "1.48 nm², with 111 atoms in the slab and its layer, 2×2 k-points and a cutoff of 510 eV", "not_searched": ["No further reaction was searched, since in the learned potential the precursor reacts freely with the face itself."], "whole_molecule": {"held_by": "no bond or hydrogen bond, going by distances", "shortest_distances_Å": {"its H to the face's W": 2.25}, "height_of_its_Hf_above_the_undisturbed_layer's_highest_heavy_atom_Å": 3.3, "bader_charge_of_the_bound_molecule_e": 0.03, "binding_energy_eV": {"r²SCAN+rVV10": -1.13, "rev-vdW-DF2": -0.94, "optB88-vdW": -1.17, "spread": "0.23 eV (20%)"}, "vibrations": "estimated", "desorption": {"log10_prefactor_per_second_at_250_C": 19.1, "log10_rate_constant_per_second": {"r²SCAN+rVV10": [7.0, 9.3, 10.9], "rev-vdW-DF2": [9.2, 11.1, 12.4], "optB88-vdW": [6.5, 8.9, 10.5], "spread": [2.7, 2.2, 1.9]}}}, "fastest_reaction_by_r²SCAN+rVV10_at_250_C": {"equation": "Hf(NMe₂)₄ → C₈H₂₃HfN₄* + H*, by C–H scission", "doubts": ["Some of these results are doubtful; see the notes after them."], "sort": "scission of one of its C–H bonds", "lengths_at_its_top_Å": {"C–H, parting": 1.68}, "barrier_eV": {"r²SCAN+rVV10": 0.67, "rev-vdW-DF2": 0.65, "optB88-vdW": 0.73, "spread": "0.08 eV (12%)"}, "top_eV": {"r²SCAN+rVV10": -0.46, "rev-vdW-DF2": -0.29, "optB88-vdW": -0.44, "spread": "0.17 eV (37%)"}, "vibrations": "estimated", "log10_prefactor_per_second_at_250_C": 12.0, "notes_on_the_results": {"doubts": ["By r²SCAN+rVV10 at 250 °C its H could return within a second, so its rate holds only if that H is carried off."]}}, "log10_rate_of_the_fastest_reaction_per_site_per_second": {"r²SCAN+rVV10": [3.2, 1.9, 1.1], "rev-vdW-DF2": [1.2, 0.3, -0.2], "optB88-vdW": [3.0, 1.8, 1.0], "spread": [2.0, 1.6, 1.3]}}}, "comparison": {"about": "These are calculated steps on ideal slabs, and no forecast of whether or where a film grows, even where the methods agree. A rule that we built on such steps called 22 of 50 published cases of selective deposition rightly (44%), where always saying “no selectivity” gets 25. What follows comes from the same states as the rates above. The precursor's uptake is how often an empty site gains it for at least a second. Where the bound molecule stays that long, every collision is assumed to count, less any that a calculated saddle before that state turns back. Otherwise it's the collisions times the chance of its likeliest reaction that leaves its central atom there. It has a range where a product can fall back or carry that atom off, or where the whole molecule, if it ignored its neighbours, would fill most sites but leaves within a second, as the further step that uses that state up takes a second or no time. Where r²SCAN+rVV10 has a by-product leave within that second, its calculated exit is the further step, and gives no range. By our own criterion the inhibitor stays where a lone molecule takes the layer's form within 100 s at 100 Pa, and then can't return to the gas within a second. A form that loses an H to a metal, or an acidic one to a bare metallic nitride's N or a metal's adsorbed O (whose hop to the metal is assumed), stays instead unless it's over 0.2 eV uphill in free energy, with that H adsorbed or gone as H₂ at 0.1 Pa, and always where we lack the H's energy. The layer is then taken to be complete, unless heat removes one of its molecules, or takes one over the top of a scission on a metal (other than a β hydrogen's), within a second, which may only thin it, and the precursor then has no rate. Nor has it where a form that wouldn't last crosses such a top, or loses one of two fragments other than H, sooner than it returns to the gas. Otherwise, where no form stays the surface is taken to be clean, though a few molecules may still break there, and where only another form does, whose layer wasn't calculated, the precursor has no rate. A layer is full by our own cut-off on what a further molecule gains, and a missing molecule's site is as it was before the inhibitor came. Further bonds, cross-links and reactions of a molecule's leftover ligands are left out, and only a few sorts of loss were searched. A form that has given off a by-product is assumed not to return, though on a hydroxylated oxide it might, by taking a neighbouring OH's proton.", "the_inhibitor's_fate": {"W(110)": {"note": "These leave out its decomposition, which has no calculated rate.", "r²SCAN+rVV10": ["stays unless it decomposes", "stays unless it decomposes", "stays unless it decomposes"], "rev-vdW-DF2": ["stays unless it decomposes", "stays unless it decomposes", "stays unless it decomposes"], "optB88-vdW": ["stays unless it decomposes", "stays unless it decomposes", "stays unless it decomposes"]}, "HfO₂": {"r²SCAN+rVV10": ["doesn't stay", "doesn't stay", "doesn't stay"], "rev-vdW-DF2": ["doesn't stay", "doesn't stay", "doesn't stay"], "optB88-vdW": ["doesn't stay", "doesn't stay", "doesn't stay"], "HSE06-D3(BJ)": ["doesn't stay", "doesn't stay", "doesn't stay"], "ωB97M-V": ["doesn't stay", "doesn't stay", "doesn't stay"]}}, "log10_of_the_precursor's_uptake_on_W(110)_over_that_on_HfO₂": {"without the inhibitor": {"r²SCAN+rVV10": [0.0, 0.0, 0.0], "rev-vdW-DF2": [0.0, 0.0, 0.2], "optB88-vdW": [0.0, 0.0, 0.0], "spread": [0.0, 0.0, 0.2]}}, "at_250_C": {"the inhibitor": "By r²SCAN+rVV10, on W(110) the inhibitor stays unless it decomposes, and on HfO₂ it doesn't stay. On W(110) no rate is given for the layer's loss by heat or H₂O.", "without the inhibitor": "By r²SCAN+rVV10, on W(110) the precursor binds by 4.0 eV and stays, and is assumed to be taken up at every collision, which is an upper limit, as any barrier on its way in is left out. On HfO₂ the precursor is taken up by reacting (O–H* + Hf(NMe₂)₄ → O–Hf(NMe₂)₃* + HNMe₂), at about 10^4 s⁻¹. Its calculated uptake is within tenfold on the two by all 3 methods. It's over 1 s⁻¹ on both by all 3 methods."}}, "run_times": {"about": "Measured hours of all the calculations that this pair draws on, most of which other records share. A card is a GPU.", "programs": ["dft", "dft", "PET-MAD-S 1.6.0", "simple-dftd3 1.7"], "r²SCAN+rVV10": {"core_hours": 796.83}, "rev-vdW-DF2": {"core_hours": 76.25}, "optB88-vdW": {"core_hours": 102.37}, "HSE06-D3(BJ)": {"core_hours": 7.81, "card_hours": 0.07}, "ωB97M-V": {"core_hours": 15.84, "card_hours": 0.15}, "searches, and other runs": {"core_hours": 230.51, "card_hours": 0.21}}}